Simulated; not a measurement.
{"formula": "BaMgMnTe3", "space_group": "Cmcm", "property": "dielectric response", "method": {"name": "r²SCAN+rVV10 finite displacements for the vibrations and the Born charges, by forces and Berry phases, and PBEsol+U (U = 3.9 eV on Mn) perturbation theory for the electronic permittivity, at 0 K, in its magnetic order and averaged over that order's domains", "program": "dft", "known_error": "In our tests on magnetic insulators, nearly all with a U, PBEsol's electronic permittivity on its own structures was typically 17% above the measured one (17 crystals, whose mean errors ran from 5 to 40%), and in CrN, where it stood in as it does here, both permittivities were about 35% above those of one measured film."}, "notes": ["The indices and the reflectance, at normal incidence, hold well below the gap and above the vibrations, and the polarisability is by Clausius and Mossotti's relation. A single permittivity is a mean over directions, and the single index and the reflectance follow from the mean electronic permittivity. The principal indices are listed lowest first, and the birefringence is their spread.", "Tensors have x along a and y in the plane of a and b, and a Born tensor is that of the atom at its site's listed position, with a row for each direction of the field. An element's sites are numbered in the structure's order.", "The listed frequencies are harmonic, at Γ and transverse, with each degenerate set given once. Stability away from Γ wasn't calculated.", "The values leave out spin–orbit coupling.", "The remaining notes are on the crystal's structure and ground state.", "Without a U, the gap in r²SCAN+rVV10 of a compound with moments on an open d shell can be several times too narrow.", "With spin–orbit coupling a gap in r²SCAN+rVV10 is usually too narrow, so it needn't be nearer the real one than the gap without.", "r²SCAN+rVV10 can choose the wrong magnetic order, or give one to a crystal that really has none."], "caution": "Some of these results are doubtful; see the notes after them.", "values": {"static_permittivity": 15.3, "electronic_permittivity": 7.97, "ionic_permittivity": 7.35, "refractive_index": 2.82, "principal_refractive_indices": [2.752, 2.83, 2.888], "birefringence": 0.137, "reflectance_below_the_gap": 0.227, "electronic_polarisability_Å3_per_formula_unit": 30.9, "static_permittivity_tensor": [[15.9, 0, 0], [0, 13.8, 0], [0, 0, 16.3]], "electronic_permittivity_tensor": [[8.01, 0, 0], [0, 7.57, 0], [0, 0, 8.34]], "born_charges_e": [{"site": "Ba", "mean": 2.83, "tensor": [[2.61, 0, 0], [0, 3.26, 0], [0, 0, 2.62]]}, {"site": "Mg", "mean": 2.39, "tensor": [[2.67, 0, 0], [0, 1.85, 0.25], [0, 0.3, 2.64]]}, {"site": "Mn", "mean": 1.67, "tensor": [[1.78, 0, 0], [0, 1.17, 0], [0, 0, 2.06]]}, {"site": "Te1", "mean": -2.25, "tensor": [[-2.66, 0, 0], [0, -2.05, 0], [0, 0, -2.03]]}, {"site": "Te2", "mean": -2.32, "tensor": [[-2.2, 0, 0], [0, -2.12, 0.05], [0, -0.01, -2.64]]}], "infrared_active_frequencies_cm-1": [40, 70, 71, 85, 86, 87, 92, 124, 135, 152, 163, 179, 192, 195, 212, 234], "permittivity_that_each_adds": [0.15, 0.54, 0.05, 0.19, 0.32, 0.44, 1.38, 0.05, 2.08, 0.64, 0.13, 0.88, 0.19, 0.21, 0.0, 0.1], "other_optical_frequencies_cm-1": [42, 49, 55, 58, 63, 68, 68, 77, 86, 91, 105, 113, 129, 136, 191, 196, 206], "highest_polar_longitudinal_frequency_cm-1": 241}, "structure": {"cell": {"a": 4.47, "b": 14.937, "c": 11.098}, "sites": [["Ba", "4c", 0, 0.2454, 0.25], ["Mg", "4a", 0, 0, 0], ["Mn", "4c", 0, 0.5301, 0.25], ["Te", "4c", 0, 0.9273, 0.25], ["Te", "8f", 0, 0.3665, 0.5525]], "relaxed_in": "r²SCAN+rVV10", "starting_structure": "a calculated one from the Open Quantum Materials Database"}, "ground_state": {"method": "r²SCAN+rVV10", "program": "dft", "energy_above_hull_meV_per_atom": 23, "magnetic_order": "antiferromagnetic"}, "notes_on_the_results": {"notes": ["Those differ slightly, which adds to the error of any difference between the runs, and can by itself fail a check.", "Perturbation theory here doesn't take r²SCAN with spin, so the electronic permittivity is PBEsol+U's, on the same structure. HSE06 gave no electronic permittivity. The response to a field didn't converge with the k-points of our usual mesh, and no finer one was run. So PBEsol stood in for HSE06, with a U of 3.9 eV on Mn. In our tests PBEsol+U's value was 8 to 34% above HSE06's in seven magnets, and 81% in one with a narrow gap, so it doesn't compare well with another crystal's in HSE06.", "Of the 7.35 that the ions add to the mean permittivity, 2.08 comes from the vibration at 135 cm⁻¹ (kinetic energy 87% Mg and 11% Te), 1.38 from that at 92 cm⁻¹ (66% Ba and 29% Te) and 0.88 from that at 179 cm⁻¹ (81% Mg and 14% Te). The lowest vibration that adds 0.1 or more is at 40 cm⁻¹ (64% Te and 25% Ba), and adds 0.15. The polar vibrations' mean frequency, weighted by what each adds and taken over inverse squares, is 103 cm⁻¹.", "The lowest optical vibration's kinetic energy is 64% Te and 25% Ba, and the highest one's 52% Mg, 33% Mn and 14% Te.", "The structure's symmetry forbids piezoelectricity.", "For comparison, the crystal was relaxed again and calculated wholly in PBEsol, with a U of 3.9 eV on Mn, without dispersion forces. Its volume there is 1.4% smaller. Its gap on the k-mesh is then 1.42 eV. That gives a mean electronic permittivity of 8.17 and a static one of 16.1, with the lowest vibration at 36 cm⁻¹. That relaxation, and any run in PBEsol with phonons or Berry phases, count in this record's times, but not in its values.", "A separate calculation in HSE06, on the structure that is given, and free to go on to a finer k-mesh, gave a mean electronic permittivity of 6.95.", "The remaining notes are on the crystal's structure and ground state.", "The ground state's band edges weren't searched for again with spin–orbit coupling, so its gap with that may be too wide."]}, "run_times": {"this_property": ["r²SCAN+rVV10 finite-difference Γ-point phonons with their ground state (24 atoms, 24 k-points, spin-polarised): 6.4 min on 16 vCPUs (AMD EPYC).", "r²SCAN+rVV10 single point with Berry-phase polarisation, 22 runs (24 atoms, 48 k-points, spin-polarised): 28 s to 2.8 min each on 16 vCPUs, summing to 26 min.", "HSE06 single point (24 atoms, 6 k-points, spin-polarised): 33 s on 16 vCPUs (AMD EPYC).", "HSE06 DFPT permittivity and Born charges with their ground state (24 atoms, 6 k-points, spin-polarised): 66 min on 32 vCPUs (Intel Xeon).", "PBEsol+U single point (24 atoms, 12 k-points, spin-polarised): 26 s on 4 vCPUs (AMD EPYC).", "PBEsol+U single point, 2 runs (24 atoms, 60 k-points, spin-polarised): 21 to 23 s each on 16 vCPUs.", "PBEsol+U single point with band energies, 4 runs (24 atoms, 60 k-points, spin-polarised): from 26 s (bands at 26 k-points) to 1.8 min (bands at 63 k-points) on 16 vCPUs, summing to 4.0 min.", "PBEsol+U DFPT permittivity and Born charges with their ground state (24 atoms, 6 k-points, spin-polarised): 5.7 min on 16 vCPUs (Intel Xeon).", "PBEsol+U DFPT permittivity and Born charges with their ground state (24 atoms, 24 k-points, further k-points of its own for the field's response, spin-polarised): 4.3 min on 16 vCPUs (AMD EPYC).", "PBEsol+U relaxation (24 atoms, 12 k-points, spin-polarised, 6 steps): 21 s on 16 vCPUs (AMD EPYC).", "PBEsol+U DFPT Γ-point phonons, permittivity and Born charges with their ground state (24 atoms, 24 k-points, further k-points of its own for the field's response, spin-polarised): 4.4 min on 16 vCPUs (AMD EPYC).", "Together these used 49 vCPU-hours."]}}